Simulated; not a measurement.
{"formula": "ZnMo2O4", "space_group": "Fd-3m", "property": "orbital make-up of the electronic states", "method": {"name": "r²SCAN+U (U = 2.7 eV on Mo), with Löwdin's projections of the states", "program": "our DFT code", "known_error": "In our tests on eleven compounds of Cr to Ni, VASP's U, which acts on other orbitals than our DFT code's, gave the d states 1 to 9 points more of the valence edge, in one made the lowest empty state another band's, and moved the d states' centre up by up to 0.4 eV and the anion's p down by up to 0.6 in the five where those were compared, while another choice of orbitals often changes a share by 10 to 60% of itself."}, "notes": ["Our DFT code projects the states on free atoms' orbitals, made orthogonal by Löwdin's method, and our own script averages over energy, so counts and shares are approximate.", "A shell's centre is the mean energy of the middle 80% of its filled states, over all its element's atoms, and its marks are the means around their 10% and 90% points. Its count includes its share of the bonds, so a formally empty shell has one too.", "What a shell has below the lowest energy that is counted, as in the 2s bands of N, O and F, is left out, so its count can be short.", "In our tests against measurement (in arXiv:1505.05245 and arXiv:2007.11150), r²SCAN put the d states of Zn and Cd 1.6 to 3.2 eV too high.", "Energies are from the valence-band top, and states are counted down to −12 eV, or −17 for Zn 3d. A shell may have gaps between its marks, so its centre is a mean and needn't be a level. Weight in a distant band can pull a mark far out, and the centre too.", "The U lowers the filled states of the shell that it acts on and raises the empty ones, so these figures depend on its size.", "The shares of the highest filled and the lowest empty state are means over any states that are degenerate with them. Those within 0.3 eV can differ, since a flatter band nearby can outweigh that state.", "The remaining notes are on the crystal's structure and ground state.", "The gap in r²SCAN+U may be too narrow, but a U on Mo or W can also open a gap in a crystal that is really a metal.", "r²SCAN+U can choose the wrong magnetic order, or give one to a crystal that really has none."], "caution": "Some of these results are doubtful; see the notes after them.", "values": {"filled_shells": {"Zn 3d": {"electrons_per_atom": 9.9, "centre_eV": -5.8, "lower_mark_eV": -6.7, "upper_mark_eV": -3.7}, "Mo 4d": {"electrons_per_atom": 4.1, "centre_eV": -3.04, "lower_mark_eV": -6.6, "upper_mark_eV": -0.4}, "O 2p": {"electrons_per_atom": 5.1, "centre_eV": -4.37, "lower_mark_eV": -6.6, "upper_mark_eV": -1.9}}, "shares_within_0.3_eV_of_the_valence_band_top_percent": {"Mo 4d": 62, "O 2p": 34, "Zn 3d": 1, "the rest": 3}, "shares_within_0.3_eV_of_the_conduction_band_bottom_percent": {"Mo 4d": 22, "O 2p": 6, "the rest": 73}, "shares_of_the_highest_filled_state_percent": {"Mo 4d": 57, "O 2p": 40, "Zn 3d": 1, "the rest": 2}, "shares_of_the_lowest_empty_state_percent": {"Mo 4d": 16, "O 2p": 3, "the rest": 81}}, "structure": {"origin_choice": 2, "cell": {"a": 8.763}, "sites": [["Zn", "8a", 0.125, 0.125, 0.125], ["Mo", "16d", 0.5, 0.5, 0.5], ["O", "32e", 0.2558, 0.2558, 0.2558]], "relaxed_in": "r²SCAN+U (U = 2.7 eV on Mo)", "starting_structure": "a calculated one from the Materials Project"}, "ground_state": {"method": "r²SCAN+U", "program": "our DFT code", "energy_above_hull_meV_per_atom": 0, "magnetic_order": "antiferromagnetic"}, "notes_on_the_results": {"notes": ["The rest of the states lies in shells that aren't named, such as most elements' outer s, or in no orbital, as between the atoms. At the conduction-band bottom it is so large that the named shells are a poor description. Most metals' empty p shells aren't projected on, so their neighbours' counts and shares take in part of that weight.", "The remaining notes are on the crystal's structure and ground state.", "The crystal's relaxation began in space group R-3m with 14 atoms in the primitive cell, and ended within 0.03 Å of the higher symmetry of space group Fd-3m.", "In its magnetic order, a distortion strains the crystal by up to 0.9% and shifts atoms by up to 0.04 Å, which is averaged out in the structure that is given.", "A U works against bonds between atoms of Mo or W, and favours moments in their place: in our tests with r²SCAN, it removed the pairs of MoO₂'s measured structure, and took the real La₂Mo₂O₇ from 9 to 67 meV per atom above the hull. Here such atoms have moments and lie near enough to bond, so those moments, the structure and any gap may be false, and the crystal may seem more stable than it is."]}, "run_times": {"this_property": ["Our DFT code, r²SCAN+U single point with density of states (28 atoms, 48 k-points, 567-point k-mesh for the density of states, spin-polarised): 77 s on 16 vCPUs (AMD EPYC)."]}}